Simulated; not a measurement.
{"material": "amorphous Al₀.₈La₀.₂O₁.₀₉N₀.₂₇ on 4H-SiC", "family": "amorphous insulators on GaN and silicon carbide", "design": {"channel": "4H-SiC", "host": "Al", "guest": "La", "share": 0.2, "nitrogen": 0.2}, "what": "band alignment of amorphous Al₀.₈La₀.₂O₁.₀₉N₀.₂₇ on 4H-SiC(0001)", "method": "The line-up is the mean of 10 stacks in r²SCAN, and the insulator's edges are the median of 6 vibrating cells in dielectric-dependent PBE0. All were quenched with the learned potential PET-MAD. The channel's edges are HSE06's, with spin–orbit coupling. The code is our DFT code, but for the channel's lattice and spin–orbit shift and the permittivity, which are VASP's. The interfaces are abrupt, with no interlayer. A stack has a gap if r²SCAN gives it over 0.3 eV at its one k-point. The others are averaged in, and the barriers are unsound if they are the majority. VASP is version 6.6.1, in our patched build r9 for the channel, and our patched build r10 for the permittivity. Stacks and cells of the glass are tested by their structures, with limits of our own, and those that fail are left out of the means. A stack fails if no chain of bonds leads through its insulator, if it holds a molecule of N₂, or if it partly crystallised. A cell of the glass fails for either of the last two reasons, and also counts as partly crystallised if neighbouring cations' bond-order vectors q₆ overlap by over 0.5 on average. One with a bond between two anions is also run in r²SCAN on 2×2×2 k-points, and fails unless it has a gap of at least 0.5 eV there. Any that fail several tests are counted under only one. The method's own check against measurements was made without these tests. PET-MAD gives forces in two ways, as the gradient of its energy and by a quicker direct prediction, which needn't agree with it. The glass alone was quenched with the gradient. The stacks, and the glasses in the method's own check against measurements, were quenched with the direct forces. On average, the middles of the stacks' films are 99% as dense as the glass. The optical permittivity is from r²SCAN in VASP.", "check_against_measurements": {"summary": "Barriers for holes were compared with 18 photoemission values from three groups, mostly of simple oxides on GaN. A change of insulator within one group's values was 0.63 eV off, against 1.03 eV for predicting no change, but among the metal oxides alone it was hardly better than predicting no change. Barriers for electrons failed the same check (1.6 eV off, no better than no change), and oxynitrides, the interface's own dipole and the other properties are unchecked.", "properties": {"barrier for holes": {"bar": "missed, with an error in a change of 0.63 eV, where 0.5 was allowed and predicting no change gives 1.03", "least_change_taken_as_resolved": "0.65 eV"}}, "failed": {"barrier for electrons": "an error in a change of 1.63 eV, against a bar of 0.50 and 1.60 for predicting no change"}}, "known_limit": "Against 12 measured cases on GaN and SiC, ten of this method's conduction edges were within about 0.8 eV, as often high as low. MgO's was about 3 eV too low, and that of an oxide of Al and Ti 1.5 eV too high. So a change in the barrier for electrons between insulators was no better than predicting none.", "caveats": ["By our own rule, a cell is partly crystallised if its cations' strongest Bragg peak is over half a perfect crystal's. Glassy ones have 0.15 to 0.4 of it, and some lie between.", "The hybrid's gaps of these glasses can miss those of real films by about 2 eV either way. Silica's is 9.9 eV against a measured 8.9 (Afanas'ev and Stesmans, 2000), and MgO's barriers on GaN are 2.3 eV for holes and 0.1 for electrons, against a measured 1.2 and 2.8 (Supardan and colleagues, 2019)."], "against_photoemission": "This very pair wasn't compared. In the check's Al₂O₃ on 4H-SiC, the insulator's conduction edge over the channel's valence edge is 0.82 eV below one group's measured value, and the barrier for holes is 0.71 eV above one group's measured value. Nitrogen moves the valence edge, and this design may miss by another amount.", "percent_of_stacks_with_a_gap": 100.0, "channel_gap_ev": 3.137, "values": {"electron_barrier_ev": 0.863, "hole_barrier_ev": 1.321, "insulator_gap_ev": 5.322, "density_g_cm3": 3.785, "optical_permittivity": 3.326}, "standard_errors_of_sampling": {"electron_barrier_ev": 0.132, "hole_barrier_ev": 0.167, "insulator_gap_ev": 0.184, "density_g_cm3": 0.036, "optical_permittivity": 0.03}, "tests_of_the_structures": {"stacks": {"calculated": 10, "passed": 10}, "cells_of_the_glass": {"calculated": 6, "passed": 6}}, "definitions": "The barrier for holes is the channel's valence edge less the insulator's, and that for electrons is the insulator's conduction edge less the channel's. By our own rule, the glass's valence edge passes over one filled level for every 20 anions, which in oxides usually puts it 0.2 to 0.7 eV under the highest, and with nitrogen can put it further. Its conduction edge passes over up to as many empty levels that are spread over fewer than ten atoms.", "run_times": ["r²SCAN and HSE06 on the channel's crystal in our DFT code (8 atoms): 8 s on 16 vCPUs (Intel Xeon).", "melt and quench of the insulator on the channel with PET-MAD, 10 runs (290 atoms): 1,246 to 1,820 s each on 16 vCPUs (AMD EPYC).", "r²SCAN relaxation of the stack in our DFT code, 10 runs (386 atoms): 142 to 426 s each on 16 vCPUs (AMD EPYC, Intel Xeon).", "melt, quench and vibrations of the glass with PET-MAD, on its energy's gradient, 6 runs (118 atoms): 2,925 to 10,818 s each on 4 vCPUs (AMD EPYC).", "r²SCAN relaxation of the glass in our DFT code, 6 runs (118 atoms): 113 to 396 s each on 16 vCPUs (AMD EPYC, Intel Xeon).", "levels of the glass in our DFT code, once with HSE06 and twice with dielectric-dependent PBE0, 6 runs (118 atoms): 225 to 606 s each on 16 vCPUs (AMD EPYC, Intel Xeon)."]}